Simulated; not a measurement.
{"fragment": "MoCp2Cl2", "formula": "MoC10H10Cl2", "covered_by": "O*, 20 in the cell, or 11.4 a nm²", "abbreviations": {"Cp": "cyclopentadienyl, C5H5"}, "face": "Mo(110)", "about": "Part of a network of reactions for the thermal atomic layer deposition of Mo on itself. The slab was cut from the crystal at rev-vdW-DF2's lattice (a = 3.149 Å), and is 6.7 Å thick, with its lowest 50% of atoms held. In rev-vdW-DF2's tests of this slab with Cl, CO and an adatom, a finer k-mesh than the energies' moved an energy of adsorption by up to 0.03 eV (1.5%), a wider cell (where the site was the same) by 0.02 eV (0.8%), and more held layers by 0.02 eV (0.9%), where the percentages are of those energies' mean size. ", "method": "Plane-wave PAW DFT in our DFT code. rev-vdW-DF2 made the structures and vibrations, from starts that learned potentials proposed, and r²SCAN+rVV10, optB88-vdW and RPBE are single points on those structures. optB88-vdW is close kin to rev-vdW-DF2, so their agreement shows little. RPBE has no dispersion, so it binds large fragments too weakly, to the slab and to each other. A star marks what is adsorbed. Energies are electronic, with no zero-point energy unless they say so. PET-MAD ran with D3 dispersion. The slab is Mo100, with its lowest 50 atoms held, in a cell of 1.75 nm² by 27.5 Å, with a dipole correction. Its k-mesh is 2×2 shifted for structures and 3×3 for energies, which are extrapolated from a Gaussian smearing of 0.2 eV. Each energy had a search for lower electronic states. rev-vdW-DF2's also tested for a magnet, and the other methods have spin only where it found one. In a bond or a structure the slab's atoms are marked (s) and the layer's (l), and z is from the slab's highest atom under the layer alone. Atoms count as bonded within 1.22 times the sum of their covalent radii plus 0.1 Å, and hollows of different stacking aren't told apart. Wavenumbers are with the slab held still, so by the reduced mass the stretch of a bond to one of its atoms is too low, by up to about half where that atom is much the lighter. The layer is held still too, so the stretch of a heavy atom's bond to one of its light atoms can be several times too low. The layer's copies are spectators, and whatever the equation names is added to them. Every structure has that same count, which stay whole on the slab but are arranged anew, and its energy is taken against the layer alone, as its own search arranged it, which needn't be the lowest way. What is added can squeeze the spectators into the rest of a small cell, which can cost more than on a wide face at this coverage. Only a metal atom that is added, bare or in a complex, may bond to spectators, and not if one of its ligands is their like. Any other bond to one counts as another species, and so as another step. Whether such a layer would form, or last at a process's temperature, isn't tested here.", "the_layer_alone_in_rev-vdW-DF2": {"copies_by_their_bonds": {"O to 3 Mo": 16, "O to 4 Mo": 4}}, "known_errors": ["Against 9 binding energies of H, O and small molecules on Ru, Rh and Ir, derived from measurements, the mean absolute error was 0.33 eV (29% of the mean size) in rev-vdW-DF2, 0.49 (43%) in r²SCAN+rVV10, 0.33 (29%) in optB88-vdW and 0.29 (25%) in RPBE. In rev-vdW-DF2, all of them were too strong. RPBE's error is mostly that of NH₃ and two alkanes, which it binds too weakly or not at all. In rev-vdW-DF2, 7 differences between them of over 0.2 eV (0.61 on average) were 25% off, and 100% had the right sign. So rev-vdW-DF2 missed our pass mark (0.2 eV and 25%, with differences under 50% off and 85% right in sign). Trends between faces are barely tested. No measured case had a halogen, a precursor or a large ligand, or was on Mo or a compound.", "In all 26 whole reactions that were checked against tabulated enthalpies (of metal halides, carbonyls and RuO₄), all four methods put the way from the gaseous precursor to the film too far uphill, by a mean 1.6 to 1.9 eV a molecule (47% to 57% of the mean size). Their spread doesn't show this error, and how it's shared among the steps is unknown.", "That check is of clean faces. Among spectators only two values were checked, water's binding among O on Ru and CO's barrier to burning among O on Rh (with 0.44 of a layer, against the measured 0.5), and the mean absolute error was 0.18 eV (20% of the mean size) in rev-vdW-DF2, 0.33 (37%) in r²SCAN+rVV10, 0.18 (21%) in optB88-vdW and 0.27 (30%) in RPBE. These are too few for a pass.", "A lower arrangement may exist. A fragment that is no step's reactant has seldom had such a start.", "Of 161 random states and tops on covered faces, a search twice as long from another seed found one lower by over 0.1 eV for 29 (18%), by 1.12 eV at most, and only a higher one for 25. It found one for 1 of the 2 that had none.", "In 14 random cases with no spin in the narrower cells, VASP's r²SCAN+rVV10 gave the saddles' heights over their two ends within 0.008 eV of this program's on average (1.0% of their mean size), and 0.04 eV at worst."], "search": "The learned potential PET-MAD relaxed 56 starts, and then 80 changes to the lowest. The starts brought the free molecule down onto the layer or into a hole in it, or took its poses from the clean face, so a lower form may lie behind a barrier. One more had DFT's state on the clean face, held while the spectators settled. Another learned potential relaxed the lowest again. DFT relaxed 6 of the proposed structures.", "reaction": "MoCp2Cl2(g) → MoCp2Cl2*", "its_energy_eV": {"covered": {"rev-vdW-DF2": -2.71, "r²SCAN+rVV10": -3.06, "optB88-vdW": -2.85, "RPBE": -0.92, "range": "2.14 eV, 90% of their mean size (0.35 eV without RPBE)", "signs": "agree"}, "clean": {"rev-vdW-DF2": -3.28, "r²SCAN+rVV10": -3.61, "optB88-vdW": -3.09, "RPBE": -0.93}}, "rise_from_the_clean_face_eV": {"rev-vdW-DF2": 0.57, "r²SCAN+rVV10": 0.55, "optB88-vdW": 0.24, "RPBE": 0.01, "range": "0.56 eV, 164% of their mean size (0.33 eV without RPBE)", "signs": "too near zero to tell"}, "in_rev-vdW-DF2": {"bonded": "Cl to 1 Mo; Cl to 2 Mo", "bonded_on_the_clean_face": "Mo to 1 Mo; C to 2 Mo (×2); C to 1 Mo (×3); H to 1 Mo; Cl to 2 Mo; Cl to 1 Mo", "bonds_to_the_slab_Å": {"Cl22–Mo(s)": [2.5], "Cl23–Mo(s)": [2.57, 2.64]}, "own_bonds_Å": {"Mo1–C2": 2.34, "Mo1–C4": 2.27, "C2–C4": 1.44, "Mo1–C6": 2.27, "C4–C6": 1.43, "Mo1–C8": 2.34, "C6–C8": 1.44, "Mo1–C10": 2.42, "C2–C10": 1.41, "C8–C10": 1.42, "Mo1–C12": 2.38, "Mo1–C14": 2.4, "C12–C14": 1.42, "Mo1–C16": 2.29, "C14–C16": 1.42, "Mo1–C18": 2.24, "C16–C18": 1.44, "Mo1–C20": 2.28, "C12–C20": 1.43, "C18–C20": 1.44, "Mo1–Cl22": 2.52, "Mo1–Cl23": 2.53}, "bader_charge_e": 0.14, "bader_charges_e": {"Mo1": 1.4, "C2": -0.13, "C4": -0.12, "C6": -0.13, "C8": -0.11, "C10": -0.07, "C12": -0.1, "C14": -0.09, "C16": -0.14, "C18": -0.13, "C20": -0.14, "Cl22": -0.56, "Cl23": -0.55}, "work_function_eV": {"the_layer_alone": 6.07, "with_it": 4.0}, "wavenumbers_cm-1": "38 41 56 60 67 84 94 123 172 183 199 212 220 240 256 310 330 337 351 378 401 571 580 587 592 788 801 814 816 821 822 826 829 886 901 915 930 957 970 981 985 1005 1011 1041 1050 1058 1071 1107 1111 1246 1251 1338 1345 1355 1360 1407 1412 1418 1424 3111 3133 3137 3142 3151 3153 3154 3156 3168 3183", "to_the_nearest_spectators_Å": ["H13–O(l) 2.22", "H9–O(l) 2.36", "H15–O(l) 2.40"], "structure_Å": "Mo1 0.00 0.00 4.14; C2 1.88 -0.59 5.39; H3 2.54 0.14 5.85; C4 0.69 -1.16 5.97; H5 0.32 -0.97 6.97; C6 0.12 -2.08 5.04; H7 -0.75 -2.71 5.19; C8 1.00 -2.10 3.90; H9 0.87 -2.71 3.01; C10 2.08 -1.22 4.14; H11 2.88 -1.01 3.44; C12 -1.91 1.40 3.93; H13 -2.65 1.27 3.14; C14 -0.78 2.25 3.86; H15 -0.51 2.87 3.01; C16 -0.02 2.10 5.06; H17 0.88 2.66 5.31; C18 -0.74 1.19 5.90; H19 -0.49 0.96 6.93; C20 -1.89 0.72 5.19; H21 -2.66 0.04 5.55; Cl22 -1.38 -1.13 2.37; Cl23 1.26 0.85 2.12; Mo(s) -1.33 -0.66 -0.09; Mo(s) 1.33 -0.54 -0.12; Mo(s) 0.49 2.01 -0.04; O(l) -3.51 0.91 1.13; O(l) 0.79 -4.13 1.13; O(l) -1.85 3.54 1.13"}, "notes": ["MoCp2Cl2* is bound differently on the clean face (Mo to 1 Mo; C to 2 Mo (×2); C to 1 Mo (×3); H to 1 Mo; Cl to 2 Mo; Cl to 1 Mo), so the two faces' values are of unlike states."], "doubts": ["Some of these results are doubtful; see the notes after them."], "notes_on_the_results": {"doubts": ["In rev-vdW-DF2 1 of 5 starts of MoCp2Cl2* on the clean face didn't stay as they were. The lowest of those became Mo(cyclo[CCHCHCHCH])CpCl* + Cl* + H*, 3.15 eV below the given state, which may be short-lived.", "On PET-MAD 28 of 64 starts of MoCp2Cl2* on the clean face broke up, so it may split as it lands. Its state is only the lowest that stayed whole."]}, "run_times": ["a search for a fragment's layers with the learned potential PET-MAD (137 atoms): 3,365 s on 16 vCPUs (AMD EPYC).", "anneals by molecular dynamics, and relaxations with a learned potential, and not DFT (120 atoms): 127 s on one shared H100.", "relaxations with a learned potential, and not DFT, 2 runs (120 to 143 atoms): 2 s each on one shared H100.", "rev-vdW-DF2 relaxation of a slab in our DFT code, 10 runs (120 to 143 atoms): 97 to 5,348 s each on 16 vCPUs (AMD EPYC, Intel Xeon).", "rev-vdW-DF2 single point on a slab in our DFT code, with a search for lower electronic states, 2 runs (120 atoms): 64 to 420 s each on 16 vCPUs (AMD EPYC).", "a search for a fragment's poses with the learned potential PET-MAD (123 atoms): 696 s on 16 vCPUs (AMD EPYC).", "a search for a fragment's poses among spectators with the learned potential PET-MAD (143 atoms): 1,586 s on 16 vCPUs (Intel Xeon).", "a search for spectators' places around a held fragment with the learned potential PET-MAD (143 atoms): 193 s on 16 vCPUs (AMD EPYC).", "a run of our DFT code that needed more memory, 2 runs (120 to 143 atoms): 266 to 272 s each on 16 vCPUs (AMD EPYC).", "rev-vdW-DF2 single point on a slab in our DFT code, with a search for lower electronic states, 2 runs (120 to 143 atoms): 310 to 433 s each on 32 vCPUs (AMD EPYC).", "r²SCAN+rVV10 single point on a slab in our DFT code, with a search for lower electronic states, 2 runs (120 to 143 atoms): 423 to 955 s each on 16 vCPUs (AMD EPYC, Intel Xeon).", "optB88-vdW single point on a slab in our DFT code, with a search for lower electronic states, 2 runs (120 to 143 atoms): 142 to 455 s each on 16 vCPUs (AMD EPYC, Intel Xeon).", "RPBE single point on a slab in our DFT code, with a search for lower electronic states, 2 runs (120 to 143 atoms): 119 to 300 s each on 16 vCPUs (AMD EPYC, Intel Xeon).", "rev-vdW-DF2 force constants of an adsorbate by finite differences in our DFT code, 4 runs (143 atoms): 1,221 to 2,496 s each on 16 vCPUs (AMD EPYC, Intel Xeon)."]}